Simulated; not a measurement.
{"material": "amorphous SiO₂/largely crystalline HfO₂ with an oxide layer of 75% Yb and 25% Ti", "family": "dipole layers between amorphous silica and largely crystalline hafnia", "design": {"dopant": "Ti", "codopant": "Yb", "share": 75}, "added_cations_1e14_per_cm2": {"Ti": 1.81, "Yb": 5.44}, "method": "Learned potentials made this structure. NEP89 quenched the two films, and PET-MAD relaxed them, and then, with every mass set to 25 u, melted the middle of the stack at 5000 K, held it at 3200 K for 4.5 ps, cooled it to 1400 K in 9 ps and then to 100 K, and relaxed it. r²SCAN in VASP at 420 eV (PAW, Γ point, dipole correction) then relaxed it for up to 12 steps, towards 0.12 eV/Å. Atoms tagged 0 stayed where the potentials put them, and those tagged 2 moved as one body. A threshold shift is the vacuum step of a blank, which is the same stack with a layer of HfO₂, less this stack's. The learned potential is poor for open 4f shells, so it melted Lu in place of Yb, and only the DFT relaxation tells the two apart. There Yb is trivalent, with its 4f electrons held in the core, so their levels are left out of the gap. Our DFT code has no PAW file of Eu, Gd or Yb with 4f in the core, so VASP calculated these cells. The undoped ones are our DFT code's.", "check_against_measurements": "This method missed its check: for six elements, differences between mean shifts were 0.32 V off, where 0.25 was allowed and predicting no change gives 0.44. That supports a large change's direction, and not its size. The other quantities are unchecked. Measured with Ti alone, in other stacks: about +0.25 V for 1 nm of its oxide (Maeng et al., Applied Physics Letters 96, 082905, 2010). No measured shift was compared for Yb.", "limits": "There is no silicon channel, gate metal or fixed charge, and the layer was put at the interface by hand. The potentials have no explicit long-range electrostatics. PET-MAD's energies favour large dipoles more than r²SCAN's do, so it probably exaggerates differences between layers. The slab's free faces can set its gap. The melt's height is fixed by an assumed volume for each oxide, which the added thickness mostly repeats.", "note": "This is one small glass. Its step scatters from glass to glass by 0.6 to 1.2 V, depending on the layer, so only the mean of many is a prediction. A state's shares are of its weight inside VASP's PAW spheres, and another division would give other shares.", "zero_of_the_shifts": "The blank only adds HfO₂ to HfO₂, which should shift nothing, yet its vacuum step lies 0.26 ± 0.05 V from that of the stack with no layer, for an unknown cause. So the zero of these shifts is unsure by about that much, and those from the blank were mostly more negative than the measured ones. This layer's mean shift is negative from the blank and positive from the stack with no layer, so the calculation doesn't show which way it moves a threshold.", "threshold_shift_of_all_cells_V": {"mean": -0.137, "standard_error": 0.068, "cells": 126, "mean_from_the_stack_with_no_layer": 0.123}, "r2SCAN": {"vacuum_step_hafnia_less_silica_eV": -0.654, "slab_gap_eV": 3.099, "highest_filled_state_shares": {"O": 0.9, "Si": 0.0, "Hf": 0.08, "Yb": 0.02, "Ti": 0.0}, "lowest_empty_state_shares": {"O": 0.09, "Si": 0.0, "Hf": 0.05, "Yb": 0.0, "Ti": 0.86}, "threshold_shift_V": -0.734, "largest_force_left_eV_per_angstrom": 0.348, "dopants": {"Ti": {"effective_coordination_number": 4.76, "oxygen_bond_angstrom": 1.895, "share_of_its_oxygens_on_Si": 0.33, "share_of_its_oxygens_on_Hf": 0.56}, "Yb": {"effective_coordination_number": 4.84, "oxygen_bond_angstrom": 2.183, "share_of_its_oxygens_on_Si": 0.63, "share_of_its_oxygens_on_Hf": 0.56}}, "Si_O_Si_bridges": 38, "oxygens_on_one_Si": 20, "O_O_bonds": 0}, "structure_from_the_learned_potentials": {"cell_angstrom": [10.5, 10.5, 29.0], "elements": "O O O Si O O Si Si O O O O O O Si O O Si Si O O O Si O O Si Si Si Si O O O Si Si O O O O O O O O O Si O Si O O O O O O Si Si Si O Si O Si O Si O O Si O Si Si O O O O O O O Hf O O O Hf O O O Hf O O O O Hf Hf Hf O Hf Hf Hf O Hf Hf O Hf O Hf Hf O O O Hf Hf O O O O O Hf O O O Hf O O O Hf Hf O Hf O Hf Hf O O O O O O O O O Hf O O O O O O O O Yb O Yb O O O O O O Yb O Ti Yb Yb O Yb O O O Ti", "tags": "001010111011001110000110000011110101011110001100110011000111111100001100212122211211121222112121112111212212211112122212222121111112221122221212111111111111111111111", "positions_angstrom": [[1.993, 1.491, 8.817], [4.124, 2.274, 7.42], [1.045, 10.255, 11.33], [9.264, 4.665, 5.896], [9.075, 9.384, 10.355], [5.684, 2.677, 5.389], [4.756, 9.417, 9.364], [2.562, 6.791, 15.872], [7.914, 1.142, 9.967], [8.797, 4.752, 7.451], [10.346, 8.242, 12.505], [0.585, 5.648, 9.402], [2.145, 7.383, 7.88], [10.11, 0.345, 8.573], [3.589, 4.597, 12.737], [9.656, 2.034, 12.88], [3.701, 3.585, 9.51], [0.971, 0.713, 7.81], [4.201, 2.12, 5.814], [4.209, 0.537, 5.452], [8.827, 8.846, 5.906], [4.739, 4.813, 11.349], [8.669, 10.453, 9.173], [0.707, 1.694, 6.527], [6.186, 9.282, 5.885], [2.077, 8.446, 6.648], [9.853, 7.606, 6.215], [4.667, 9.713, 6.273], [5.195, 3.795, 10.104], [5.134, 6.942, 17.999], [5.678, 2.386, 10.657], [6.418, 4.365, 9.149], [0.854, 7.152, 8.845], [8.335, 5.437, 12.39], [7.365, 2.613, 7.52], [5.182, 7.898, 9.576], [4.688, 10.034, 7.862], [3.209, 0.796, 12.036], [0.842, 3.327, 10.58], [0.878, 8.119, 10.099], [10.24, 5.955, 17.745], [10.065, 7.369, 7.842], [2.804, 2.816, 5.242], [7.881, 3.848, 8.437], [5.725, 10.284, 10.363], [6.556, 1.062, 10.873], [1.689, 9.894, 7.252], [1.978, 3.761, 7.518], [9.848, 5.216, 11.689], [2.417, 5.667, 12.495], [3.549, 8.567, 5.972], [7.71, 10.076, 7.909], [0.99, 1.551, 15.558], [10.329, 4.485, 10.249], [2.926, 2.761, 8.387], [8.186, 3.61, 5.223], [1.425, 3.113, 6.133], [3.237, 9.63, 9.936], [10.457, 8.979, 11.118], [9.282, 4.186, 15.931], [4.14, 8.616, 13.737], [7.651, 4.009, 12.705], [6.93, 1.053, 12.44], [2.697, 9.919, 11.402], [9.304, 6.249, 5.479], [7.235, 2.443, 5.897], [7.643, 9.903, 6.298], [7.726, 0.898, 5.607], [8.931, 3.819, 9.682], [3.163, 8.71, 12.403], [0.268, 4.088, 5.562], [0.856, 7.983, 5.664], [8.422, 4.897, 23.725], [1.862, 1.49, 19.658], [1.878, 3.144, 23.349], [9.992, 1.284, 20.192], [8.42, 1.397, 23.72], [0.407, 10.145, 21.963], [9.793, 8.394, 22.25], [4.869, 10.302, 17.34], [6.607, 5.737, 15.75], [0.405, 3.146, 21.961], [6.088, 0.664, 15.864], [9.933, 1.244, 15.867], [1.081, 6.354, 15.304], [3.13, 10.152, 21.765], [10.204, 9.874, 17.931], [1.879, 10.145, 23.351], [1.879, 6.643, 23.344], [7.13, 6.644, 23.352], [1.253, 3.152, 15.372], [8.194, 5.521, 16.949], [4.545, 8.397, 22.247], [0.702, 10.212, 19.593], [3.173, 8.397, 23.717], [6.662, 10.486, 20.068], [6.052, 6.735, 19.657], [5.032, 8.508, 20.089], [7.126, 3.144, 23.349], [4.83, 2.926, 17.797], [6.084, 3.085, 19.305], [8.448, 9.477, 17.191], [0.73, 1.396, 23.777], [7.56, 0.911, 17.233], [3.173, 4.894, 23.715], [9.793, 1.395, 22.249], [0.946, 4.526, 16.756], [5.982, 8.398, 23.777], [5.655, 3.144, 21.959], [7.876, 6.274, 18.942], [1.859, 3.858, 18.358], [2.233, 1.034, 16.448], [3.412, 1.384, 14.015], [3.132, 6.646, 21.761], [10.144, 4.804, 20.209], [5.657, 6.646, 21.963], [4.54, 1.394, 22.249], [0.732, 4.898, 23.775], [2.577, 9.71, 18.983], [8.381, 10.145, 21.766], [7.128, 10.145, 23.349], [9.791, 4.895, 22.25], [8.423, 8.395, 23.723], [9.746, 6.576, 19.522], [0.732, 8.392, 23.776], [0.556, 2.986, 19.645], [4.007, 8.666, 18.165], [7.399, 6.355, 11.486], [8.788, 6.257, 13.724], [8.452, 7.568, 16.463], [7.403, 9.106, 18.832], [8.38, 6.645, 21.767], [0.407, 6.644, 21.955], [5.981, 4.895, 23.774], [7.43, 1.677, 19.763], [5.427, 4.888, 20.076], [4.544, 4.895, 22.245], [5.979, 1.394, 23.776], [3.126, 3.14, 21.762], [3.172, 1.396, 23.725], [10.212, 8.41, 20.164], [8.377, 3.148, 21.765], [3.416, 7.584, 14.729], [5.659, 10.146, 21.956], [5.533, 7.933, 13.246], [4.944, 4.317, 15.952], [2.567, 7.782, 17.124], [1.073, 1.94, 12.049], [10.044, 2.904, 17.92], [4.788, 2.17, 15.193], [7.369, 3.768, 17.754], [4.414, 10.104, 14.365], [7.464, 2.154, 15.071], [1.452, 0.964, 14.071], [7.239, 7.46, 14.665], [4.961, 1.27, 19.992], [7.997, 2.317, 13.306], [0.568, 6.429, 13.23], [3.377, 1.372, 18.245], [2.961, 3.086, 12.871], [5.471, 6.891, 11.339], [3.041, 5.294, 16.33], [4.598, 4.856, 13.934], [7.133, 9.541, 15.405], [8.735, 2.48, 16.712]]}, "structure_after_r2SCAN": {"cell_angstrom": [10.5, 10.5, 29.0], "elements": "O O O Si O O Si Si O O O O O O Si O O Si Si O O O Si O O Si Si Si Si O O O Si Si O O O O O O O O O Si O Si O O O O O O Si Si Si O Si O Si O Si O O Si O Si Si O O O O O O O Hf O O O Hf O O O Hf O O O O Hf Hf Hf O Hf Hf Hf O Hf Hf O Hf O Hf Hf O O O Hf Hf O O O O O Hf O O O Hf O O O Hf Hf O Hf O Hf Hf O O O O O O O O O Hf O O O O O O O O Yb O Yb O O O O O O Yb O Ti Yb Yb O Yb O O O Ti", "tags": "001010111011001110000110000011110101011110001100110011000111111100001100212122211211121222112121112111212212211112122212222121111112221122221212111111111111111111111", "positions_angstrom": [[1.993, 1.491, 8.817], [4.124, 2.274, 7.42], [1.105, 10.297, 11.321], [9.264, 4.665, 5.896], [9.104, 9.43, 10.379], [5.684, 2.677, 5.389], [4.788, 9.453, 9.381], [2.797, 6.917, 15.845], [7.934, 1.18, 9.942], [8.797, 4.752, 7.451], [10.404, 8.333, 12.534], [0.604, 5.643, 9.353], [2.145, 7.383, 7.88], [10.11, 0.345, 8.573], [3.68, 4.679, 12.71], [9.772, 2.194, 12.837], [3.725, 3.561, 9.509], [0.971, 0.713, 7.81], [4.201, 2.12, 5.814], [4.209, 0.537, 5.452], [8.827, 8.846, 5.906], [4.784, 4.841, 11.3], [8.672, 10.466, 9.174], [0.707, 1.694, 6.527], [6.186, 9.282, 5.885], [2.077, 8.446, 6.648], [9.853, 7.606, 6.215], [4.667, 9.713, 6.273], [5.219, 3.807, 10.083], [5.405, 7.136, 17.869], [5.722, 2.423, 10.678], [6.43, 4.388, 9.122], [0.854, 7.152, 8.845], [8.426, 5.541, 12.37], [7.365, 2.613, 7.52], [5.198, 7.931, 9.618], [4.688, 10.034, 7.862], [3.234, 0.88, 12.112], [0.886, 3.349, 10.522], [0.872, 8.12, 10.105], [10.441, 6.182, 17.629], [10.065, 7.369, 7.842], [2.804, 2.816, 5.242], [7.881, 3.848, 8.437], [5.773, 10.324, 10.362], [6.602, 1.1, 10.886], [1.689, 9.894, 7.252], [1.978, 3.761, 7.518], [9.908, 5.29, 11.632], [2.513, 5.746, 12.418], [3.549, 8.567, 5.972], [7.71, 10.076, 7.909], [1.052, 1.678, 15.496], [10.356, 4.497, 10.223], [2.926, 2.761, 8.387], [8.186, 3.61, 5.223], [1.425, 3.113, 6.133], [3.286, 9.718, 9.966], [10.504, 9.038, 11.125], [9.429, 4.454, 15.844], [4.301, 8.773, 13.719], [7.706, 4.123, 12.634], [7.036, 1.095, 12.438], [2.765, 10.01, 11.442], [9.304, 6.249, 5.479], [7.235, 2.443, 5.897], [7.643, 9.903, 6.298], [7.726, 0.898, 5.607], [8.943, 3.839, 9.675], [3.269, 8.796, 12.423], [0.268, 4.088, 5.562], [0.856, 7.983, 5.664], [8.794, 5.133, 23.573], [2.143, 1.723, 19.45], [2.25, 3.38, 23.197], [10.312, 1.501, 20.055], [8.792, 1.634, 23.569], [0.778, 10.382, 21.812], [10.165, 8.631, 22.098], [5.11, 10.463, 17.185], [6.848, 6.059, 15.61], [0.776, 3.383, 21.81], [6.315, 0.881, 15.745], [10.048, 1.289, 15.96], [1.31, 6.504, 15.259], [3.501, 10.388, 21.614], [10.594, 10.046, 17.828], [2.25, 10.381, 23.2], [2.251, 6.88, 23.193], [7.501, 6.881, 23.201], [1.235, 3.288, 15.301], [8.429, 5.879, 16.816], [4.916, 8.633, 22.096], [1.027, 10.432, 19.496], [3.545, 8.633, 23.566], [7.036, 10.744, 19.905], [6.298, 6.931, 19.526], [5.384, 8.737, 19.933], [7.497, 3.381, 23.198], [5.112, 3.136, 17.663], [6.33, 3.295, 19.202], [8.854, 9.869, 16.975], [1.102, 1.632, 23.626], [7.719, 1.178, 17.174], [3.545, 5.131, 23.564], [10.164, 1.631, 22.098], [1.114, 4.709, 16.669], [6.353, 8.635, 23.626], [6.026, 3.38, 21.808], [8.12, 6.562, 18.808], [2.095, 4.113, 18.25], [2.536, 1.292, 16.172], [3.47, 1.484, 14.161], [3.503, 6.883, 21.61], [10.428, 5.051, 20.065], [6.029, 6.883, 21.811], [4.912, 1.631, 22.098], [1.104, 5.134, 23.623], [2.895, 9.938, 18.855], [8.752, 10.382, 21.615], [7.5, 10.382, 23.198], [10.162, 5.132, 22.098], [8.795, 8.631, 23.571], [10.0, 6.823, 19.414], [1.104, 8.629, 23.624], [0.832, 3.221, 19.511], [4.278, 8.849, 18.049], [7.468, 6.523, 11.549], [8.964, 6.323, 13.7], [8.734, 7.905, 16.294], [7.84, 9.461, 18.645], [8.751, 6.882, 21.615], [0.779, 6.881, 21.804], [6.352, 5.131, 23.623], [7.74, 1.968, 19.666], [5.686, 5.097, 19.953], [4.916, 5.131, 22.094], [6.35, 1.631, 23.624], [3.498, 3.377, 21.611], [3.543, 1.633, 23.574], [10.554, 8.627, 20.042], [8.748, 3.385, 21.614], [3.656, 7.729, 14.736], [6.031, 10.382, 21.805], [5.702, 8.14, 13.2], [5.244, 4.555, 15.821], [2.805, 7.887, 17.119], [1.218, 2.028, 12.038], [10.293, 3.188, 17.801], [4.981, 2.353, 15.086], [7.611, 4.049, 17.646], [4.544, 10.262, 14.337], [7.665, 2.424, 15.025], [1.449, 1.049, 14.024], [7.516, 7.776, 14.504], [5.279, 1.504, 19.829], [8.101, 2.436, 13.226], [0.674, 6.496, 13.209], [3.682, 1.552, 18.09], [3.069, 3.179, 12.946], [5.501, 6.925, 11.393], [3.282, 5.406, 16.223], [4.752, 5.066, 13.824], [7.44, 9.863, 15.214], [8.855, 2.824, 16.677]]}, "run_times": ["melt and quench of 2 cells with the learned potential PET-MAD, 64 runs (165 atoms): 2,220 to 6,643 s each on 4 vCPUs (AMD EPYC, Intel Xeon).", "r²SCAN relaxation in VASP, 127 runs (165 atoms): 1,233 to 15,288 s each on 16 vCPUs (AMD EPYC, Intel Xeon).", "HSE06 single point in VASP, 4 runs (165 atoms): 1,239 to 1,842 s each on 16 vCPUs (AMD EPYC, Intel Xeon)."]}